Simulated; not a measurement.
{"formula": "Fe2Pt8Ag", "space_group": "C2/m", "property": "electric field gradients and quadrupole couplings", "method": {"name": "r²SCAN", "program": "dft", "known_error": "These runs use the DFT code's usual PAW data, as the ground state did."}, "notes": ["The gradients are for atoms at rest. Vzz is the tensor's principal value of largest size. A site's number counts its element's sites in the structure's order.", "Spin–orbit coupling is left out, which can move the gradients at and beside Pt. In our tests it moved some heavy elements' by next to nothing, and Bi's in Bi₂Se₃ by over half.", "The gradients are those of the magnetic state, whose order, uneven filling of the orbitals or slight distortion can give a site a gradient or an asymmetry that the structure's symmetry forbids. Where it makes a site's atoms differ, the largest is given.", "The remaining notes are on the crystal's structure and ground state.", "r²SCAN puts the magnetic metals Cr, Fe and Co too low in energy beside many of their compounds, so one that has been made can seem unstable, most of all where that element is among its competing phases.", "r²SCAN can give a metal moments that are too large, or that the real one lacks, and can choose the wrong order."], "caution": "Some of these results are doubtful; see the notes after them.", "values": {"sites": {"Fe": {"Vzz_1e21_V_per_m2": -1.53, "asymmetry": 0.25}, "Pt1": {"Vzz_1e21_V_per_m2": 6.19, "asymmetry": 0.04, "Vzz_axis": "at 50° to its shortest bond (to Fe)"}, "Pt2": {"Vzz_1e21_V_per_m2": -2.3, "asymmetry": 0.32, "Vzz_axis": "at 48° to its shortest bond (to Fe)"}, "Pt3": {"Vzz_1e21_V_per_m2": -5.81, "asymmetry": 0.83, "Vzz_axis": "at 76° to its shortest bond (to Fe)"}, "Pt4": {"Vzz_1e21_V_per_m2": 2.49, "asymmetry": 0.6, "Vzz_axis": "towards a neighbouring Pt"}, "Ag": {"Vzz_1e21_V_per_m2": -1.61, "asymmetry": 0.18}}}, "structure": {"cell": {"a": 14.059, "b": 3.91, "c": 6.27, "beta": 106.35}, "sites": [["Fe", "4i", 0.2731, 0, 0.349], ["Pt", "4i", 0.1006, 0, 0.465], ["Pt", "4i", 0.1829, 0, 0.916], ["Pt", "4i", 0.3544, 0, 0.7932], ["Pt", "4i", 0.4516, 0, 0.2785], ["Ag", "2a", 0, 0, 0]], "relaxed_in": "r²SCAN", "starting_structure": "a calculated one from the Alexandria database"}, "ground_state": {"method": "r²SCAN", "program": "dft", "energy_above_hull_meV_per_atom": 60, "magnetic_order": "ferromagnetic"}, "notes_on_the_results": {"notes": ["By Löwdin's projections in the DFT code, Pt1's d orbitals hold 9.03 electrons, and dxy + dx²−y² − (dxz + dyz)/2 − dz² is −0.06, with z along the axis of Vzz; Pt3's d orbitals hold 9.05 electrons, and dxy + dx²−y² − (dxz + dyz)/2 − dz² is +0.05, with z along the axis of Vzz; Pt4's d orbitals hold 9.05 electrons, and dxy + dx²−y² − (dxz + dyz)/2 − dz² is +0.02, with z along the axis of Vzz. These counts move charge from anions to cations, so they compare only between sites with like neighbours, and to about 0.03 electron. A positive imbalance makes Vzz more positive, but uneven p orbitals, which aren't counted, often outweigh it.", "The gradient at Pt1, Pt2, Pt3 and Pt4 is what is left of large parts that cancel.", "At Fe and Ag, a coarser mesh of k-points may change the gradient by up to a quarter, or by 0.04 × 10²¹ V/m² where it is small.", "We haven't compared a gradient at Pt1, Pt2, Pt3 and Pt4 with measurement, so the known error doesn't cover it.", "Where the asymmetry is near 1, Vzz's sign and axis say little."]}, "run_times": {"this_property": ["r²SCAN single point with electric field gradients (11 atoms, 1,250 k-points, spin-polarised): 3.6 min on 16 vCPUs (Intel Xeon).", "r²SCAN single point with electric field gradients on a coarser k-mesh as a check (11 atoms, 600 k-points, spin-polarised): 1.7 min on 16 vCPUs (Intel Xeon).", "r²SCAN single point (11 atoms, 588 k-points, spin-polarised): 88 s on 16 vCPUs (AMD EPYC).", "Together these used 1.8 vCPU-hours."]}}